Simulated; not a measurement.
{"series": "Mo in place of Si at the grain boundaries of MoSi2 (C11b)", "what_changes": "the boundary", "about": "These values are gathered from the members' own records, and the series may have further members that aren't given here. A pair of members is compared in the methods that have both. The methods disagree on it if two put it in opposite orders, each by more than any stated margin, and it's otherwise too close to tell if one is within that margin. Signs are counted likewise. A percentage is null where the mean size is within the margin. Agreement between methods doesn't show that they're right.", "quantities": [{"quantity": "segregation energy, in eV: the guest's lowest form at the boundary less its lowest in the bulk, so negative where it's bound", "methods_and_checks": [{"for": ["(103)[010] symmetric tilt boundary", "(211) twin boundary", "(114)[1-10] symmetric tilt boundary"], "about": "r²SCAN relaxations, from a learned potential's search, with the other methods as single points on those structures, scaled to their own lattices. They're at 0 K, with one guest in a small periodic cell. A guest is kept to its named sort of site, in the bulk too, though it may prefer another. In our tests on 6 cases in conducting compounds, twice the area moved the lowest segregation energy by 0.03 eV on average (3% of the mean size, and at most 0.05 eV), and the change in the work of separation by 0.02 eV on average (2% of the mean size, and at most 0.03 eV). Harder searches on other potentials found a form over 0.05 eV lower, in the bulk or at the boundary, in 1 of 20 random cases, and on the faces in 1 of 20. The wider cells were of NiAl, RuAl and TiN, the searches were in those, ZrN and TaN, and neither had a silicide or an antisite. The perfect crystal's energy, from which a segregation energy counts, is corrected to a cell of 432 sites, by a method's own change there, or else by that of r²SCAN (or RPBE, for RPBE+D4). In MoSi2 and WSi2 a defect's energy can converge slowly with the cell's size. So a weak binding's sign may differ at a lower coverage. Too few measurements could be compared to pass or fail our segregation energies in conducting compounds. Against the only one, a loosely measured free energy in NiAl, r²SCAN bound the guest too strongly, by 438% of the measured size."}, {"for": ["(112)[1-10] symmetric tilt boundary"], "about": "r²SCAN relaxations, from a learned potential's search, with the other methods as single points on those structures, scaled to their own lattices. They're at 0 K, with one guest in a small periodic cell. A guest is kept to its named sort of site, in the bulk too, though it may prefer another. In our tests on 6 cases in conducting compounds, twice the area moved the lowest segregation energy by 0.03 eV on average (3% of the mean size, and at most 0.05 eV), and the change in the work of separation by 0.02 eV on average (2% of the mean size, and at most 0.03 eV). Harder searches on other potentials found a form over 0.05 eV lower, in the bulk or at the boundary, in 1 of 20 random cases, and on the faces in 1 of 20. The wider cells were of NiAl, RuAl and TiN, the searches were in those, ZrN and TaN, and neither had a silicide or an antisite. In MoSi2 and WSi2 a defect's energy can converge slowly with the cell's size. So a weak binding's sign may differ at a lower coverage. For Si sites at this twin the two cells' errors mostly cancel, so the perfect crystal's usual cell is kept. Too few measurements could be compared to pass or fail our segregation energies in conducting compounds. Against the only one, a loosely measured free energy in NiAl, r²SCAN bound the guest too strongly, by 438% of the measured size."}], "members": [{"member": "(103)[010] symmetric tilt boundary", "r²SCAN": -1.57, "PBEsol": -1.61, "RPBE": -1.52}, {"member": "(211) twin boundary", "r²SCAN": -3.07, "PBEsol": -3.05, "RPBE": -2.91}, {"member": "(112)[1-10] symmetric tilt boundary", "r²SCAN": -2.63, "PBEsol": -2.72, "RPBE": -2.54}, {"member": "(114)[1-10] symmetric tilt boundary", "r²SCAN": -3.1, "PBEsol": -3.12, "RPBE": -3.01}], "agreement": {"margin": 0.05, "all methods": {"on_each_member's_sign": {"agree": 4, "disagree": 0}, "on_each_pair's_order": {"agree": 5, "disagree": 0, "too_close_to_tell": 1}}, "PBEsol against r²SCAN": {"on_each_member's_sign": {"agree": 4, "disagree": 0}, "on_each_pair's_order": {"agree": 5, "disagree": 0, "too_close_to_tell": 1}, "mean_difference": -0.0325, "mean_absolute_difference_as_percent_of_the_mean_size": 1.6, "mean_absolute_difference_in_changes_between_members_as_percent_of_their_mean_size": 7.0}, "RPBE against r²SCAN": {"on_each_member's_sign": {"agree": 4, "disagree": 0}, "on_each_pair's_order": {"agree": 5, "disagree": 0, "too_close_to_tell": 1}, "mean_difference": 0.0975, "mean_absolute_difference_as_percent_of_the_mean_size": 3.8, "mean_absolute_difference_in_changes_between_members_as_percent_of_their_mean_size": 6.6}}}, {"quantity": "change in the ideal work of separation, in eV for each guest, when the boundary is parted into two free faces, with the guest in its lowest form on or just under either face", "methods_and_checks": ["r²SCAN relaxations, from a learned potential's search, with the other methods as single points on those structures, scaled to their own lattices. They're at 0 K, with one guest in a small periodic cell. A guest is kept to its named sort of site, in the bulk too, though it may prefer another. In our tests on 6 cases in conducting compounds, twice the area moved the lowest segregation energy by 0.03 eV on average (3% of the mean size, and at most 0.05 eV), and the change in the work of separation by 0.02 eV on average (2% of the mean size, and at most 0.03 eV). Harder searches on other potentials found a form over 0.05 eV lower, in the bulk or at the boundary, in 1 of 20 random cases, and on the faces in 1 of 20. The wider cells were of NiAl, RuAl and TiN, the searches were in those, ZrN and TaN, and neither had a silicide or an antisite. Too few measurements could be compared to pass or fail our changes to cohesion in conducting compounds. r²SCAN had the right sign for 0 of 2 guests that mechanical tests find to strengthen NiAl's boundaries, or for 2 of 2 with the guest left where the cut finds it. No other compound was checked."], "members": [{"member": "(103)[010] symmetric tilt boundary", "r²SCAN": -0.9, "PBEsol": -0.72, "RPBE": -0.76}, {"member": "(211) twin boundary", "r²SCAN": 0.31, "PBEsol": 0.28, "RPBE": 0.26}, {"member": "(112)[1-10] symmetric tilt boundary", "r²SCAN": 0.17, "PBEsol": 0.19, "RPBE": 0.18}, {"member": "(114)[1-10] symmetric tilt boundary", "note": "Relaxed again without the guest, the host of the form that the cut leaves ends in another form, 0.39 eV below the clean parted cell in r²SCAN. The guest's energies there count from that host. If it takes that form only once the guest has gone, they're too high by as much. In r²SCAN, on the faces, the cell without the guest is magnetic, which may be an artefact. So its faces are metastable, and the value of a guest that disturbs them is unsure by up to about 0.4 eV.", "r²SCAN": 0.61, "PBEsol": 0.7, "RPBE": 0.61}], "agreement": {"margin": 0.05, "all methods": {"on_each_member's_sign": {"agree": 4, "disagree": 0}, "on_each_pair's_order": {"agree": 6, "disagree": 0}}, "PBEsol against r²SCAN": {"on_each_member's_sign": {"agree": 4, "disagree": 0}, "on_each_pair's_order": {"agree": 6, "disagree": 0}, "mean_difference": 0.065, "mean_absolute_difference_as_percent_of_the_mean_size": 16.1, "mean_absolute_difference_in_changes_between_members_as_percent_of_their_mean_size": 15.0}, "RPBE against r²SCAN": {"on_each_member's_sign": {"agree": 4, "disagree": 0}, "on_each_pair's_order": {"agree": 6, "disagree": 0}, "mean_difference": 0.025, "mean_absolute_difference_as_percent_of_the_mean_size": 10.1, "mean_absolute_difference_in_changes_between_members_as_percent_of_their_mean_size": 12.4}}}]}